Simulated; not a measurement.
{"formula": "PdGa2Sn", "space_group": "P2_1/m", "property": "Mössbauer parameters", "of": {"nucleus": "119Sn"}, "method": {"name": "r²SCAN", "program": "dft", "known_error": "In our tests its isomer shifts missed 27 measured ones by 0.12 mm/s on average, and its splittings were typically a quarter off, and too large for tin(II)."}, "notes": ["The parameters are for atoms at rest. Velocities are for the γ ray of 23.87 keV. The splitting has the sign of eQVzz, for the excited level's tabulated quadrupole moment Q of −132 mb (Stone, IAEA, INDC(NDS)-0833, 2021).", "The isomer shift is against CaSnO₃ or SnO₂, from the density at the nucleus by a straight line that is fitted to the measured shifts of 27 sites. How well it ranks similar crystals hasn't been tested.", "Spin–orbit coupling is left out, which can move the gradients at and beside Sn. In our tests it moved some heavy elements' by next to nothing, and Bi's in Bi₂Se₃ by over half.", "The remaining notes are on the crystal's structure and ground state.", "r²SCAN puts grey tin, the reference for Sn, about 0.1 eV per atom too far below white tin, the metal (against the real difference in Mehl et al., arXiv:2010.07168). So a metal's formation energy can be about 0.1 eV too high for each Sn atom, as our fit to measured intermetallics also finds, with a wide scatter. That changes its energy above the hull only where elemental Sn is a competing phase."], "caution": "The crystal's structure or ground state is in some doubt; see the notes after the results.", "structure": {"cell": {"a": 3.949, "b": 8.165, "c": 4.766, "beta": 103.99}, "sites": [["Pd", "2e", 0.2578, 0.25, 0.4771], ["Ga", "4f", 0.3405, 0.5396, 0.714], ["Sn", "2e", 0.9002, 0.25, 0.9018]], "relaxed_in": "r²SCAN", "starting_structure": "a calculated one from the Alexandria database"}, "values": {"sites": {"Sn": {"isomer_shift_mm_per_s": 2.37, "quadrupole_splitting_mm_per_s": 0.87, "Vzz_1e21_V_per_m2": -10.1, "asymmetry": 0.48, "Vzz_axis": "along c"}}}, "ground_state": {"method": "r²SCAN", "program": "dft", "energy_above_hull_meV_per_atom": 143, "magnetic_order": "none"}, "notes_on_the_results": {"notes": ["By Löwdin's projections, Sn's valence shell holds 1.42 s and 2.28 p electrons, of which the p orbital along the axis of Vzz holds 0.84 electrons, and the two across it 0.72 each on average. These counts move charge from anions to cations, so they compare only between sites with like neighbours, and to about 0.03 electron. In our tests an imbalance of under 0.2 electron followed the gradient poorly. In a few test crystals an s electron was worth about +3.6 mm/s of shift, and a p electron −0.4.", "The remaining notes are on the crystal's structure and ground state.", "Started from a learned potential's guess instead, DFT relaxes the crystal into another form, with space group Cmcm and 18.79 Å³ per atom, which is 7 meV per atom lower, and which the energy above the hull doesn't count."]}, "run_times": {"this_property": ["r²SCAN single point with electric field gradients, 2 runs (8 atoms): 32 s (1,260 k-points) and 50 s (2,520 k-points) on 16 vCPUs (Intel Xeon).", "r²SCAN single point (8 atoms, 576 k-points): 23 s on 16 vCPUs (Intel Xeon).", "Together these used 28 vCPU-minutes."]}}